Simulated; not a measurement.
{"formula": "Si3P4", "space_group": "P-43m", "property": "point defect", "of": {"defect": "Nb on Si's site"}, "method": {"name": "HSE06 supercell at one k-point, with the atoms held where r²SCAN left them after a search in PBEsol, and corrected for its size", "program": "VASP 6.6.1, with our DFT code for the band gap and the permittivities, and pydefect 0.10.1 for the correction"}, "notes": ["VASP then ran HSE06 on four of the defect's structures and on the perfect cell, with the atoms held. Those are the states that were stable in r²SCAN or might become so, with any other spin that lay lowest in PBEsol but that neither of the two could hold, and the hybrid hasn't tested any other charge. The valence-band top is the perfect cell's highest level, moved by r²SCAN's step from its k-point to the true top, and the gap of 1.0 eV is HSE06's by our DFT code.", "Where Nb has a partly filled d or f shell, its levels are less sure, since its structures and spins come from semilocal functionals, and a hybrid too can misplace such a shell.", "Only the nearest neighbours are listed, so longer bonds may be left out."], "caution": "Some of these results are doubtful; see the notes after them.", "values": {"host_band_gap_eV": 1.02, "stable_charges": [1, 0], "transition_levels": [{"charges": "+1/0", "above_valence_band_eV": 0.06, "below_conduction_band_eV": 0.95}]}, "structure": {"cell": {"a": 5.083}, "sites": [["Si", "3c", 0, 0.5, 0.5], ["P", "4e", 0.2274, 0.2274, 0.2274]], "relaxed_in": "r²SCAN", "starting_structure": "a calculated one from the Alexandria database"}, "ground_state": {"method": "r²SCAN", "program": "our DFT code", "energy_above_hull_meV_per_atom": 31, "magnetic_order": "none"}, "notes_on_the_results": {"notes": ["Charges from +2 to −1 were calculated, in a supercell of 56 atoms whose images lie 10.2 Å apart. There, at one mean-value k-point, away from Γ, VASP relaxed 15 defect structures with PBEsol, and then, with r²SCAN, the best at each charge that the defect held. A relaxation stops, often at its first step in the second functional, once it is predicted to gain under 4 meV more in the first or 8 meV in the second, and that gain is counted. One that runs out of steps may have up to 50 meV left. The size correction (after Kumagai and Oba) uses a static permittivity of 13.1.", "As the Fermi level rises through the gap, the defect's charge goes from +1 to 0. (+1/0) lies 0.06 eV above the valence-band top and 0.95 eV below the conduction-band bottom. No negative state was found to be stable in the gap (though the crossing (0/−1) lies only 0.04 eV inside the conduction band).", "Counting from the valence-band top, the study from r²SCAN's energies, in the same gap, has (+1/0) at 0.19 eV.", "At a charge of +1, it has 4 P at 2.38 to 2.51 Å, where Si had 4 P at 2.27 Å, and lies 0.7 Å off the site. At a charge of 0, with one unpaired electron and 78% of the atoms' spin on one Nb, it has 4 P at 2.39 to 2.42 Å, where Si had 4 P at 2.27 Å.", "The level (+1/0) lies so near the valence-band top that the charge +1 may not be stable.", "The remaining notes are on the crystal's structure and ground state.", "At its size, the gap in r²SCAN is typically 20 to 40% too narrow, by our tests, and can be under half the real one."], "on_the_method": {"known_error": "Twenty donors' levels were 0.13 eV from measured ones on average, but the eight deeper than 0.1 eV were 0.3 off and the worst 1.2."}}, "run_times": {"this_property": ["Our DFT code, r²SCAN single point (7 atoms, 5×5×5 k-mesh): 3 s on 4 vCPUs (Intel Xeon 6975P-C).", "Our DFT code, HSE06 single point with band energies (7 atoms, 108 k-points, bands at 2 k-points): 15 s on 16 vCPUs (AMD EPYC).", "Our DFT code, r²SCAN single point with band energies (7 atoms, 128 k-points, bands at 4 k-points): 4 s on 4 vCPUs (AMD EPYC).", "Our DFT code, r²SCAN DFPT Γ-point phonons, permittivity and Born charges with their ground state (7 atoms, 500 k-points, 14×14×14 k-mesh for the density and further k-points of its own for the field's response): 45 s on 16 vCPUs (AMD EPYC).", "pydefect, finite-size charge corrections, 19 runs: 2 to 3 s each on 4 vCPUs, summing to 43 s.", "Its runs, timed or not, include those on the perfect crystal, and the semilocal search for the defect's structures."]}}